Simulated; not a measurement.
{"formula": "K2SmYO4", "space_group": "P2/m", "property": "refractive index and optical absorption", "method": {"name": "r²SCAN by independent particles, moved to HSE06's gap, without excitons, local fields, phonons or spin–orbit coupling", "program": "our DFT code", "known_error": "We have no test with 4f electrons held in the core, and in our tests on 54 other crystals with direct gaps over 1.2 eV, it missed the refractive index measured below the gap by 3% on average."}, "notes": ["The 4f electrons of Sm are held in the core, so every transition from or to them is missing, and the real crystal can absorb light below these onsets.", "The remaining notes are on the crystal's structure and ground state.", "Sm is calculated as trivalent, with its 4f electrons held in the core, so their moment and levels are left out. Its PAW file is pslibrary's, regenerated with an added f projector that was set by agreement with VASP.", "Sm's empty 4f level may really lie below the conduction band, and narrow the gap.", "The gap in r²SCAN is usually too narrow, unless a real 4f level lies inside it."], "values": {"refractive_index_at_long_wavelengths": 1.81, "electronic_permittivity": 3.28, "refractive_index_at_589_nm": 1.84, "refractive_index_at_589_nm_by_polarisation": {"perpendicular to the ab plane": 1.79, "along b": 1.87, "along a": 1.87}, "birefringence_at_long_wavelengths": 0.077, "birefringence_at_589_nm": 0.083, "abbe_number": 40, "onset_of_direct_absorption_at_1_per_μm_eV": 5.53, "onset_above_band_gap_eV": 0.15, "onset_of_direct_absorption_at_10_per_μm_eV": 5.78, "direct_absorption_at_589_nm_per_μm": 0, "efficiency_of_an_ideal_solar_cell_0.5_μm_thick_by_direct_absorption_percent": 0.0}, "structure": {"cell": {"a": 6.077, "b": 3.508, "c": 6.531, "beta": 108.06}, "sites": [["K", "1a", 0, 0, 0], ["K", "1e", 0.5, 0.5, 0], ["Sm", "1f", 0, 0.5, 0.5], ["Y", "1g", 0.5, 0, 0.5], ["O", "2m", 0.2358, 0, 0.6893], ["O", "2n", 0.2764, 0.5, 0.3125]], "relaxed_in": "r²SCAN", "starting_structure": "a calculated one from the Alexandria database"}, "ground_state": {"method": "r²SCAN", "program": "our DFT code", "energy_above_hull_meV_per_atom": 4, "magnetic_order_without_4f_moments": "none"}, "notes_on_the_results": {"notes": ["Every transition is moved up by 1.05 eV, which makes the least direct gap 5.40 eV, as in HSE06. The band gap in HSE06 is 5.38 eV, and without phonons nothing is absorbed between the two.", "The transition across r²SCAN's least direct gap, at Γ, is weak: its Kane energy 2|p|²/m is 0.18 eV, as a mean over polarisations. That is summed over the 2 transitions within about 0.03 eV of the lowest. The first transition at that point whose mean Kane energy is 1 eV or more lies 0.23 eV higher.", "The polarisations' onsets lie close together: their spread, from where one reaches 1 per μm to where all do, is 0.05 eV.", "Up to 12 eV, the mean ε₂, smoothed by 0.1 eV, has peaks of 2.7 at 6.9 eV, 4.3 at 10.7 eV and 4.3 at 11.4 eV.", "The onsets share the error of HSE06's gap. In our tests on crystals other than halides to which it gave 4 to 6 eV, HSE06 missed 14 measured band gaps by 0.4 eV on average, nearly always too narrow, and 28 edges of absorption by as much, either way."]}, "run_times": {"this_property": ["Our DFT code, HSE06 single point with band energies (8 atoms, 48 k-points, bands at 5 k-points): 63 s on 16 vCPUs (Intel Xeon).", "Our DFT code, r²SCAN single point with independent-particle optics (8 atoms, 120 k-points, 60-point k-mesh for the optics, 70 bands, k·p interpolation between the k-points): 48 s on 4 vCPUs (Intel Xeon).", "Our DFT code, r²SCAN single point with independent-particle optics (8 atoms, 120 k-points, 1 k-point for the optics, 26 empty bands): 18 s on 4 vCPUs (Intel Xeon).", "Together these used 21 vCPU-minutes."]}}